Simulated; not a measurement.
{"formula": "RbIn2CrF6", "space_group": "Pnnm", "property": "electric field gradients and quadrupole couplings", "method": {"name": "r²SCAN+U (U = 1 eV on Cr)", "program": "dft", "known_error": "In our tests on 74 crystals, none a known magnet or with a U, 83 quadrupole couplings lay typically 10% from the measured ones, but small ones can be far off, and in four salts with nearly degenerate d orbitals Fe's Mössbauer splittings were mostly 1.6 to 3 times too large."}, "notes": ["The gradients are for atoms at rest. Vzz is the tensor's principal value of largest size. A coupling is the size of eQVzz/h, for the isotope's tabulated quadrupole moment Q (Stone, IAEA, INDC(NDS)-0833, 2021). A site's number counts its element's sites in the structure's order.", "Spin–orbit coupling is left out, which can move the gradients at and beside In. In our tests it moved some heavy elements' by next to nothing, and Bi's in Bi₂Se₃ by over half.", "The gradients are those of the magnetic state, whose order, uneven filling of the orbitals or slight distortion can give a site a gradient or an asymmetry that the structure's symmetry forbids. Where it makes a site's atoms differ, the largest is given. An NQR line leaves out the hyperfine field of that order, which would split it.", "The remaining notes are on the crystal's structure and ground state.", "In our tests on five chlorides and bromides, the gap in r²SCAN with a U was up to 1.5 eV too narrow. We have tested no fluoride, whose gap may be several eV too narrow.", "r²SCAN+U can choose the wrong magnetic order, or give one to a crystal that really has none."], "caution": "The crystal's structure or ground state is in some doubt; see the notes after the results.", "structure": {"cell": {"a": 7.163, "b": 9.013, "c": 5.808}, "sites": [["Rb", "2a", 0, 0, 0], ["In", "4g", 0.4308, 0.2366, 0], ["Cr", "2c", 0, 0.5, 0], ["F", "4g", 0.0997, 0.3017, 0], ["F", "8h", 0.1718, 0.5552, 0.2405]], "relaxed_in": "r²SCAN+U (U = 1 eV on Cr)", "starting_structure": "a calculated one from the Alexandria database"}, "values": {"sites": {"Rb": {"Vzz_1e21_V_per_m2": -5.98, "asymmetry": 0.14, "isotope": "87Rb", "quadrupole_coupling_size_MHz": 19.3, "highest_NQR_line_MHz": 9.68}, "In": {"Vzz_1e21_V_per_m2": -10.3, "asymmetry": 0.24, "Vzz_axis": "at 43° to its shortest bond (to F)", "isotope": "115In", "quadrupole_coupling_size_MHz": 192, "highest_NQR_line_MHz": 31.9}, "Cr": {"Vzz_1e21_V_per_m2": 0.44, "asymmetry": 0.5, "isotope": "53Cr", "quadrupole_coupling_size_MHz": 1.6, "highest_NQR_line_MHz": 0.83}, "F1": {"Vzz_1e21_V_per_m2": 7.92, "asymmetry": 0.25}, "F2": {"Vzz_1e21_V_per_m2": 7.7, "asymmetry": 0.51}}}, "ground_state": {"method": "r²SCAN+U", "program": "dft", "energy_above_hull_meV_per_atom": 44, "magnetic_order": "ferromagnetic", "kind_of_order_is_decided_in_this_method": false}, "notes_on_the_results": {"notes": ["By Löwdin's projections, In's p orbital along the axis of Vzz holds 0.34 electrons, and the two across it 0.19 each on average. These counts move charge from anions to cations, so they compare only between sites with like neighbours, and to about 0.03 electron. In our tests an imbalance of under 0.2 electron followed the gradient poorly.", "The remaining notes are on the crystal's structure and ground state.", "The magnetic order is undecided, since the lowest states are too close to rank with confidence.", "The gap depends on the order: in r²SCAN+U and on the same k-points, another state, with opposed spins and no net moment, has a gap that is 0.22 eV wider."]}, "run_times": {"this_property": ["r²SCAN+U single point with electric field gradients (20 atoms, 96 k-points, spin-polarised): 37 s on 16 vCPUs (Intel Xeon).", "r²SCAN+U single point (20 atoms, 96 k-points, spin-polarised): 48 s on 16 vCPUs (Intel Xeon).", "Together these used 23 vCPU-minutes."]}}